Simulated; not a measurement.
{"series": "Ions by the loss of X from PdX, in the gas", "what_changes": "the ligand X", "about": "These values are gathered from the members' own records, and the series may have further members that aren't given here. A pair of members is compared in the methods that have both. The methods disagree on it if two put it in opposite orders, each by more than any stated margin, and it's otherwise too close to tell if one is within that margin. Signs are counted likewise. A percentage is null where the mean size is within the margin. Agreement between methods doesn't show that they're right.", "quantities": [{"quantity": "the threshold at 0 K of dissociative attachment, with the electron on what is lost, in eV", "methods_and_checks": ["A threshold is the least energy that an electron has to bring for the parts at rest, with no barrier or resonance calculated, and a negative one means that the step gives out energy. Single points in PySCF, in a triple-zeta basis with diffuse functions (quadruple zeta for CCSD(T)), on ωB97X-D3(BJ) structures, with a shared spin–orbit shift and, unless the value is vertical, zero-point energy. A member may never have been made. Each ion has the lowest form that any start reached. Other isomers weren't searched for, and may lie lower. Thresholds of attachment aren't checked against measurements."], "members": [{"member": "e⁻ + PdCp → Pd + Cp⁻ (X = Cp)", "note": "PdCp keeps 1 imaginary mode, of up to 122i cm⁻¹, which pushing the atoms that way didn't remove.", "ωB97M-V": -0.06, "PBE0-D3(BJ)": 0.13, "r²SCAN-D4": 0.43, "B2GP-PLYP-D3(BJ)": 0.05, "CCSD(T)": 0.17}, {"member": "e⁻ + Pd(allyl) → Pd + allyl⁻ (X = allyl, allyl)", "ωB97M-V": 0.97, "PBE0-D3(BJ)": 1.28, "r²SCAN-D4": 1.64, "B2GP-PLYP-D3(BJ)": 1.31, "CCSD(T)": 1.29}, {"member": "e⁻ + PdH → Pd + H⁻ (X = H)", "ωB97M-V": 1.38, "PBE0-D3(BJ)": 1.72, "r²SCAN-D4": 1.96, "B2GP-PLYP-D3(BJ)": 1.64, "CCSD(T)": 1.62}, {"member": "e⁻ + PdMe → Pd + CH3⁻ (X = Me)", "ωB97M-V": 1.61, "PBE0-D3(BJ)": 1.98, "r²SCAN-D4": 2.23, "B2GP-PLYP-D3(BJ)": 1.84, "CCSD(T)": 1.85}, {"member": "e⁻ + PdCl → Pd + Cl⁻ (X = Cl)", "ωB97M-V": -0.78, "PBE0-D3(BJ)": -0.54, "r²SCAN-D4": -0.34, "B2GP-PLYP-D3(BJ)": -0.75, "CCSD(T)": -0.66}, {"member": "e⁻ + PdBr → Pd + Br⁻ (X = Br)", "ωB97M-V": -0.96, "PBE0-D3(BJ)": -0.72, "r²SCAN-D4": -0.52, "B2GP-PLYP-D3(BJ)": -0.9, "CCSD(T)": -0.85}, {"member": "e⁻ + PdI → Pd + I⁻ (X = I)", "note": "The spin–orbit shift, which is only rough for a transition metal's ions, is 0.16 eV for this value.", "ωB97M-V": -1.04, "PBE0-D3(BJ)": -0.77, "r²SCAN-D4": -0.58, "B2GP-PLYP-D3(BJ)": -0.93, "CCSD(T)": -0.9}, {"member": "e⁻ + Pd(OH) → Pd + OH⁻ (X = OH, hydroxo)", "ωB97M-V": 0.47, "PBE0-D3(BJ)": 0.73, "r²SCAN-D4": 1.0, "B2GP-PLYP-D3(BJ)": 0.47, "CCSD(T)": 0.56}, {"member": "e⁻ + Pd(O2CH) → Pd + O2CH⁻ (X = O2CH, formato)", "ωB97M-V": -0.61, "PBE0-D3(BJ)": -0.43, "r²SCAN-D4": -0.07, "B2GP-PLYP-D3(BJ)": -0.58, "CCSD(T)": -0.4}, {"member": "e⁻ + Pd(OAc) → Pd + OAc⁻ (X = OAc, acetato)", "ωB97M-V": -0.43, "PBE0-D3(BJ)": -0.22, "r²SCAN-D4": 0.15, "B2GP-PLYP-D3(BJ)": -0.39, "CCSD(T)": -0.23}, {"member": "e⁻ + Pd(acac) → Pd + acac⁻ (X = acac, acetylacetonato)", "ωB97M-V": -0.33, "PBE0-D3(BJ)": -0.06, "r²SCAN-D4": 0.32, "B2GP-PLYP-D3(BJ)": -0.18}, {"member": "e⁻ + Pd(hfac) → Pd + hfac⁻ (X = hfac, hexafluoroacetylacetonato)", "ωB97M-V": -1.22, "PBE0-D3(BJ)": -0.96, "r²SCAN-D4": -0.61, "B2GP-PLYP-D3(BJ)": -1.08}], "agreement": {"margin": 0.05, "all methods": {"on_each_member's_sign": {"agree": 9, "disagree": 3}, "on_each_pair's_order": {"agree": 64, "disagree": 0, "too_close_to_tell": 2}}, "PBE0-D3(BJ) against ωB97M-V": {"on_each_member's_sign": {"agree": 11, "disagree": 1}, "on_each_pair's_order": {"agree": 65, "disagree": 0, "too_close_to_tell": 1}, "mean_difference": 0.262, "mean_absolute_difference_as_percent_of_the_mean_size": 31.8, "mean_absolute_difference_in_changes_between_members_as_percent_of_their_mean_size": 5.9}, "r²SCAN-D4 against ωB97M-V": {"on_each_member's_sign": {"agree": 9, "disagree": 3}, "on_each_pair's_order": {"agree": 65, "disagree": 0, "too_close_to_tell": 1}, "mean_difference": 0.551, "mean_absolute_difference_as_percent_of_the_mean_size": 67.0, "mean_absolute_difference_in_changes_between_members_as_percent_of_their_mean_size": 8.5}, "B2GP-PLYP-D3(BJ) against ωB97M-V": {"on_each_member's_sign": {"agree": 11, "disagree": 0, "too_close_to_tell": 1}, "on_each_pair's_order": {"agree": 65, "disagree": 0, "too_close_to_tell": 1}, "mean_difference": 0.125, "mean_absolute_difference_as_percent_of_the_mean_size": 15.2, "mean_absolute_difference_in_changes_between_members_as_percent_of_their_mean_size": 10.7}, "CCSD(T) against ωB97M-V": {"on_each_member's_sign": {"agree": 9, "disagree": 1}, "on_each_pair's_order": {"agree": 44, "disagree": 0, "too_close_to_tell": 1}, "mean_difference": 0.19, "mean_absolute_difference_as_percent_of_the_mean_size": 22.9, "mean_absolute_difference_in_changes_between_members_as_percent_of_their_mean_size": 7.3}}}, {"quantity": "the threshold at 0 K of dissociative ionisation, in eV", "methods_and_checks": ["A threshold is the least energy that an electron has to bring for the parts at rest, with no barrier or resonance calculated, and a negative one means that the step gives out energy. Single points in PySCF, in a triple-zeta basis with diffuse functions (quadruple zeta for CCSD(T)), on ωB97X-D3(BJ) structures, with a shared spin–orbit shift and, unless the value is vertical, zero-point energy. A member may never have been made. Each ion has the lowest form that any start reached. Other isomers weren't searched for, and may lie lower. The check that follows covers only the members that are marked as within it. On 16 measured thresholds of dissociative ionisation (of halomethanes, three hydrides and three carbonyls), ωB97M-V is off by a mean of 0.25 eV (2.1%), which passes the limit of 3% that was set beforehand, as do its trends."], "members": [{"member": "e⁻ + PdCp → Pd⁺ + Cp + 2 e⁻ (X = Cp)", "note": "PdCp keeps 1 imaginary mode, of up to 122i cm⁻¹, which pushing the atoms that way didn't remove.", "ωB97M-V": 10.0, "PBE0-D3(BJ)": 10.15, "r²SCAN-D4": 10.44, "B2GP-PLYP-D3(BJ)": 10.21, "CCSD(T)": 10.21}, {"member": "e⁻ + Pd(allyl) → Pd⁺ + allyl + 2 e⁻ (X = allyl, allyl)", "ωB97M-V": 9.74, "PBE0-D3(BJ)": 9.97, "r²SCAN-D4": 10.3, "B2GP-PLYP-D3(BJ)": 10.09, "CCSD(T)": 9.99}, {"member": "e⁻ + PdH → Pd⁺ + H + 2 e⁻ (X = H)", "note": "The spin–orbit shift, which is only rough for a transition metal's ions, is 0.13 eV for this value.", "ωB97M-V": 10.42, "PBE0-D3(BJ)": 10.59, "r²SCAN-D4": 10.96, "B2GP-PLYP-D3(BJ)": 10.46, "CCSD(T)": 10.57}, {"member": "e⁻ + PdMe → Pd⁺ + CH3 + 2 e⁻ (X = Me)", "ωB97M-V": 9.95, "PBE0-D3(BJ)": 10.19, "r²SCAN-D4": 10.42, "B2GP-PLYP-D3(BJ)": 10.11, "CCSD(T)": 10.13}, {"member": "e⁻ + PdCl → Pd⁺ + Cl + 2 e⁻ (X = Cl)", "note": "The spin–orbit shift, which is only rough for a transition metal's ions, is 0.12 eV for this value.", "ωB97M-V": 11.09, "PBE0-D3(BJ)": 11.26, "r²SCAN-D4": 11.55, "B2GP-PLYP-D3(BJ)": 11.08, "CCSD(T)": 11.09}, {"member": "e⁻ + PdBr → Pd⁺ + Br + 2 e⁻ (X = Br)", "note": "The spin–orbit shift, which is only rough for a transition metal's ions, is 0.25 eV for this value.", "ωB97M-V": 10.55, "PBE0-D3(BJ)": 10.83, "r²SCAN-D4": 11.13, "B2GP-PLYP-D3(BJ)": 10.65, "CCSD(T)": 10.64}, {"member": "e⁻ + PdI → Pd⁺ + I + 2 e⁻ (X = I)", "note": "The spin–orbit shift, which is only rough for a transition metal's ions, is 0.30 eV for this value.", "ωB97M-V": 10.17, "PBE0-D3(BJ)": 10.48, "r²SCAN-D4": 10.74, "B2GP-PLYP-D3(BJ)": 10.3, "CCSD(T)": 10.27}, {"member": "e⁻ + Pd(OH) → Pd⁺ + OH + 2 e⁻ (X = OH, hydroxo)", "ωB97M-V": 10.46, "PBE0-D3(BJ)": 10.59, "r²SCAN-D4": 10.93, "B2GP-PLYP-D3(BJ)": 10.52, "CCSD(T)": 10.57}, {"member": "e⁻ + Pd(O2CH) → Pd⁺ + O2CH + 2 e⁻ (X = O2CH, formato)", "ωB97M-V": 11.17, "PBE0-D3(BJ)": 11.19, "r²SCAN-D4": 11.46, "B2GP-PLYP-D3(BJ)": 11.35, "CCSD(T)": 11.4}, {"member": "e⁻ + Pd(OAc) → Pd⁺ + OAc + 2 e⁻ (X = OAc, acetato)", "ωB97M-V": 11.09, "PBE0-D3(BJ)": 11.08, "r²SCAN-D4": 11.33, "B2GP-PLYP-D3(BJ)": 11.1, "CCSD(T)": 11.25}, {"member": "e⁻ + Pd(acac) → Pd⁺ + acac + 2 e⁻ (X = acac, acetylacetonato)", "ωB97M-V": 10.67, "PBE0-D3(BJ)": 10.91, "r²SCAN-D4": 11.35, "B2GP-PLYP-D3(BJ)": 10.95}, {"member": "e⁻ + Pd(hfac) → Pd⁺ + hfac + 2 e⁻ (X = hfac, hexafluoroacetylacetonato)", "ωB97M-V": 11.07, "PBE0-D3(BJ)": 11.31, "r²SCAN-D4": 11.73, "B2GP-PLYP-D3(BJ)": 11.41}], "agreement": {"margin": 0.05, "all methods": {"on_each_member's_sign": {"agree": 12, "disagree": 0}, "on_each_pair's_order": {"agree": 57, "disagree": 3, "too_close_to_tell": 6}}, "PBE0-D3(BJ) against ωB97M-V": {"on_each_member's_sign": {"agree": 12, "disagree": 0}, "on_each_pair's_order": {"agree": 59, "disagree": 2, "too_close_to_tell": 5}, "mean_difference": 0.181, "mean_absolute_difference_as_percent_of_the_mean_size": 1.7, "mean_absolute_difference_in_changes_between_members_as_percent_of_their_mean_size": 18.9}, "r²SCAN-D4 against ωB97M-V": {"on_each_member's_sign": {"agree": 12, "disagree": 0}, "on_each_pair's_order": {"agree": 58, "disagree": 2, "too_close_to_tell": 6}, "mean_difference": 0.497, "mean_absolute_difference_as_percent_of_the_mean_size": 4.7, "mean_absolute_difference_in_changes_between_members_as_percent_of_their_mean_size": 25.8}, "B2GP-PLYP-D3(BJ) against ωB97M-V": {"on_each_member's_sign": {"agree": 12, "disagree": 0}, "on_each_pair's_order": {"agree": 59, "disagree": 1, "too_close_to_tell": 6}, "mean_difference": 0.154, "mean_absolute_difference_as_percent_of_the_mean_size": 1.5, "mean_absolute_difference_in_changes_between_members_as_percent_of_their_mean_size": 24.7}, "CCSD(T) against ωB97M-V": {"on_each_member's_sign": {"agree": 10, "disagree": 0}, "on_each_pair's_order": {"agree": 42, "disagree": 0, "too_close_to_tell": 3}, "mean_difference": 0.148, "mean_absolute_difference_as_percent_of_the_mean_size": 1.4, "mean_absolute_difference_in_changes_between_members_as_percent_of_their_mean_size": 14.6}}}, {"quantity": "the threshold at 0 K of dissociative attachment, with the electron on what remains, in eV", "methods_and_checks": ["A threshold is the least energy that an electron has to bring for the parts at rest, with no barrier or resonance calculated, and a negative one means that the step gives out energy. Single points in PySCF, in a triple-zeta basis with diffuse functions (quadruple zeta for CCSD(T)), on ωB97X-D3(BJ) structures, with a shared spin–orbit shift and, unless the value is vertical, zero-point energy. A member may never have been made. Each ion has the lowest form that any start reached. Other isomers weren't searched for, and may lie lower. Thresholds of attachment aren't checked against measurements."], "members": [{"member": "e⁻ + PdCp → Pd⁻ + Cp (X = Cp)", "note": "PdCp keeps 1 imaginary mode, of up to 122i cm⁻¹, which pushing the atoms that way didn't remove.", "ωB97M-V": 1.52, "PBE0-D3(BJ)": 1.29, "r²SCAN-D4": 1.34, "B2GP-PLYP-D3(BJ)": 1.44, "CCSD(T)": 1.44}, {"member": "e⁻ + Pd(allyl) → Pd⁻ + allyl (X = allyl, allyl)", "ωB97M-V": 1.26, "PBE0-D3(BJ)": 1.11, "r²SCAN-D4": 1.2, "B2GP-PLYP-D3(BJ)": 1.32, "CCSD(T)": 1.22}, {"member": "e⁻ + PdH → Pd⁻ + H (X = H)", "ωB97M-V": 1.94, "PBE0-D3(BJ)": 1.73, "r²SCAN-D4": 1.86, "B2GP-PLYP-D3(BJ)": 1.69, "CCSD(T)": 1.79}, {"member": "e⁻ + PdMe → Pd⁻ + CH3 (X = Me)", "ωB97M-V": 1.46, "PBE0-D3(BJ)": 1.33, "r²SCAN-D4": 1.32, "B2GP-PLYP-D3(BJ)": 1.34, "CCSD(T)": 1.36}, {"member": "e⁻ + PdCl → Pd⁻ + Cl (X = Cl)", "ωB97M-V": 2.6, "PBE0-D3(BJ)": 2.4, "r²SCAN-D4": 2.45, "B2GP-PLYP-D3(BJ)": 2.31, "CCSD(T)": 2.31}, {"member": "e⁻ + PdBr → Pd⁻ + Br (X = Br)", "ωB97M-V": 2.07, "PBE0-D3(BJ)": 1.97, "r²SCAN-D4": 2.02, "B2GP-PLYP-D3(BJ)": 1.88, "CCSD(T)": 1.87}, {"member": "e⁻ + PdI → Pd⁻ + I (X = I)", "note": "The spin–orbit shift, which is only rough for a transition metal's ions, is 0.15 eV for this value.", "ωB97M-V": 1.68, "PBE0-D3(BJ)": 1.62, "r²SCAN-D4": 1.64, "B2GP-PLYP-D3(BJ)": 1.54, "CCSD(T)": 1.49}, {"member": "e⁻ + Pd(OH) → Pd⁻ + OH (X = OH, hydroxo)", "ωB97M-V": 1.98, "PBE0-D3(BJ)": 1.73, "r²SCAN-D4": 1.83, "B2GP-PLYP-D3(BJ)": 1.75, "CCSD(T)": 1.79}, {"member": "e⁻ + Pd(O2CH) → Pd⁻ + O2CH (X = O2CH, formato)", "ωB97M-V": 2.69, "PBE0-D3(BJ)": 2.33, "r²SCAN-D4": 2.35, "B2GP-PLYP-D3(BJ)": 2.58, "CCSD(T)": 2.62}, {"member": "e⁻ + Pd(OAc) → Pd⁻ + OAc (X = OAc, acetato)", "ωB97M-V": 2.6, "PBE0-D3(BJ)": 2.22, "r²SCAN-D4": 2.23, "B2GP-PLYP-D3(BJ)": 2.33, "CCSD(T)": 2.47}, {"member": "e⁻ + Pd(acac) → Pd⁻ + acac (X = acac, acetylacetonato)", "ωB97M-V": 2.18, "PBE0-D3(BJ)": 2.05, "r²SCAN-D4": 2.25, "B2GP-PLYP-D3(BJ)": 2.18}, {"member": "e⁻ + Pd(hfac) → Pd⁻ + hfac (X = hfac, hexafluoroacetylacetonato)", "ωB97M-V": 2.59, "PBE0-D3(BJ)": 2.45, "r²SCAN-D4": 2.63, "B2GP-PLYP-D3(BJ)": 2.65}], "agreement": {"margin": 0.05, "all methods": {"on_each_member's_sign": {"agree": 12, "disagree": 0}, "on_each_pair's_order": {"agree": 56, "disagree": 3, "too_close_to_tell": 7}}, "PBE0-D3(BJ) against ωB97M-V": {"on_each_member's_sign": {"agree": 12, "disagree": 0}, "on_each_pair's_order": {"agree": 59, "disagree": 2, "too_close_to_tell": 5}, "mean_difference": -0.195, "mean_absolute_difference_as_percent_of_the_mean_size": 9.5, "mean_absolute_difference_in_changes_between_members_as_percent_of_their_mean_size": 19.2}, "r²SCAN-D4 against ωB97M-V": {"on_each_member's_sign": {"agree": 12, "disagree": 0}, "on_each_pair's_order": {"agree": 58, "disagree": 2, "too_close_to_tell": 6}, "mean_difference": -0.121, "mean_absolute_difference_as_percent_of_the_mean_size": 6.8, "mean_absolute_difference_in_changes_between_members_as_percent_of_their_mean_size": 25.9}, "B2GP-PLYP-D3(BJ) against ωB97M-V": {"on_each_member's_sign": {"agree": 12, "disagree": 0}, "on_each_pair's_order": {"agree": 60, "disagree": 1, "too_close_to_tell": 5}, "mean_difference": -0.13, "mean_absolute_difference_as_percent_of_the_mean_size": 7.3, "mean_absolute_difference_in_changes_between_members_as_percent_of_their_mean_size": 24.6}, "CCSD(T) against ωB97M-V": {"on_each_member's_sign": {"agree": 10, "disagree": 0}, "on_each_pair's_order": {"agree": 42, "disagree": 0, "too_close_to_tell": 3}, "mean_difference": -0.144, "mean_absolute_difference_as_percent_of_the_mean_size": 7.3, "mean_absolute_difference_in_changes_between_members_as_percent_of_their_mean_size": 14.6}}}]}